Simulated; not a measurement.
{"formula": "Cs3Bi(PO4)2", "space_group": "P-3m1", "property": "orbital make-up of the electronic states", "method": {"name": "r²SCAN, with Löwdin's projections of the states", "program": "our DFT code", "known_error": "In our tests on 61 crystals, our DFT code and VASP agreed within 0.05 eV on a centre and 1 point on a share nine times in ten, but another choice of orbitals often changes a share by 10 to 60% of itself, and typically moves a centre by 0.1 eV, or by 0.3 for an early metal's d and 0.7 for a metal's p."}, "notes": ["Our DFT code projects the states on free atoms' orbitals, made orthogonal by Löwdin's method, and our own script averages over energy, so counts and shares are approximate.", "A shell's centre is the mean energy of the middle 80% of its filled states, over all its element's atoms, and its marks are the means around their 10% and 90% points. Its count includes its share of the bonds, so a formally empty shell has one too.", "What a shell has below the lowest energy that is counted, as in the 2s bands of N, O and F, is left out, so its count can be short.", "Energies are from the valence-band top, and states are counted down to −12 eV, or −17 for Cs 5p and Bi 6s. A shell may have gaps between its marks, so its centre is a mean and needn't be a level. Weight in a distant band can pull a mark far out, and the centre too.", "The shares of the highest filled and the lowest empty state are means over any states that are degenerate with them. Those within 0.3 eV can differ, since a flatter band nearby can outweigh that state.", "The rest of the states lies in shells that aren't named, such as most elements' outer s, or in no orbital, as between the atoms. Most metals' empty p shells aren't projected on, so their neighbours' counts and shares take in part of that weight.", "The empty d shell of Cs isn't projected on, so the other atoms' shares take in part of that weight.", "These states are calculated without spin–orbit coupling, which would split Bi 6p and Cs 5p.", "The remaining notes are on the crystal's structure and ground state.", "With spin–orbit coupling a gap in r²SCAN is usually too narrow, so it needn't be nearer the real one than the gap without."], "structure": {"cell": {"a": 5.862, "c": 8.64}, "sites": [["Cs", "1a", 0, 0, 0], ["Cs", "2d", "1/3", "2/3", 0.2316], ["Bi", "1b", 0, 0, 0.5], ["P", "2d", "1/3", "2/3", 0.7167], ["O", "2d", "1/3", "2/3", 0.893], ["O", "6i", 0.1888, 0.8112, 0.6571]], "relaxed_in": "r²SCAN", "starting_structure": "a calculated one, made by putting other elements into a structure from the Materials Project or the Crystallography Open Database and relaxing it with the learned potential PET-OMat"}, "values": {"filled_shells": {"Cs 5p": {"electrons_per_atom": 5.9, "centre_eV": -6.73, "lower_mark_eV": -7.4, "upper_mark_eV": -5.3}, "Bi 6s": {"electrons_per_atom": 1.8, "centre_eV": -7.71, "lower_mark_eV": -10.6, "upper_mark_eV": -0.9}, "Bi 6p": {"electrons_per_atom": 1.2, "centre_eV": -5.23, "lower_mark_eV": -7.7, "upper_mark_eV": -1.6}, "P 3p": {"electrons_per_atom": 1.1, "centre_eV": -4.62, "lower_mark_eV": -6.8, "upper_mark_eV": -2.3}, "O 2p": {"electrons_per_atom": 5.1, "centre_eV": -2.34, "lower_mark_eV": -6.2, "upper_mark_eV": -0.3}}, "shares_within_0.3_eV_of_the_valence_band_top_percent": {"O 2p": 96, "Bi 6s": 2, "the rest": 2}, "shares_within_0.3_eV_of_the_conduction_band_bottom_percent": {"Bi 6p": 63, "P 3p": 3, "O 2p": 3, "the rest": 31}, "shares_of_the_highest_filled_state_percent": {"O 2p": 90, "Bi 6s": 7, "the rest": 3}, "shares_of_the_lowest_empty_state_percent": {"Bi 6p": 61, "P 3p": 3, "O 2p": 1, "the rest": 34}}, "ground_state": {"method": "r²SCAN", "program": "our DFT code", "energy_above_hull_meV_per_atom": 17, "magnetic_order": "none"}, "notes_on_the_results": {"notes": ["The highest energy at which Cs 5p holds most of the states is −6.01 eV, with no empty range between that and the next filled states.", "The remaining notes are on the crystal's structure and ground state.", "The crystal lies 17 meV per atom above another structure of this formula, one built by analogy with a form of Cs₃GdP₂O₈, in space group P2_1.", "Without spin–orbit coupling, a wide gap in r²SCAN of an oxide of Bi is typically within about 10% of the measured edge of absorption."]}, "run_times": {"this_property": ["Our DFT code, r²SCAN single point with density of states (14 atoms, 75 k-points, 847-point k-mesh for the density of states): 18 s on 16 vCPUs (Intel Xeon)."]}}